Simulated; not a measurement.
{"formula": "V4O7", "space_group": "P-1", "property": "the gap and the moments in a hybrid functional", "method": {"name": "a hybrid functional, starting from the crystal as relaxed in r²SCAN+U (U = 1 eV on V)", "program": "dft", "settings": {"hybrid": "B3LYP"}, "run_in": "B3LYP", "as_run": ["The DFT code calculated the crystal as relaxed in r²SCAN+U, with no atom moved and in its magnetic order, in B3LYP, which has 20% exact exchange at every range, with parameters fitted to molecules."], "in_general": "Bands and any moments are made self-consistent in the hybrid from the ground state's magnetic order, with atoms held and without spin–orbit coupling. The less a crystal screens, the more exact exchange it needs. In our tests against 125 nonmagnetic solids' measured gaps, HSE06 was mostly nearer where PBE0 gave under 5 eV, which averaged 0.5 too wide. PBE0 was nearer above. Beyond 6.5 eV both fell short. The DFT code gives the levels and the moments, and our own scripts find the band edges among them."}, "notes": ["The DFT code calculated the crystal as relaxed in r²SCAN+U, with no atom moved and in its magnetic order, in B3LYP, which has 20% exact exchange at every range, with parameters fitted to molecules."], "structure": {"cell": {"a": 5.553, "b": 6.854, "c": 6.966, "alpha": 63.31, "beta": 71.54, "gamma": 76.48}, "sites": [["V", "2i", 0.193, 0.0972, 0.2565], ["V", "2i", 0.1868, 0.102, 0.7542], ["V", "2i", 0.2754, 0.6319, 0.5925], ["V", "2i", 0.2776, 0.6259, 0.0893], ["O", "2i", 0.03, 0.1689, 0.0155], ["O", "2i", 0.0852, 0.4001, 0.2513], ["O", "2i", 0.1656, 0.7726, 0.302], ["O", "2i", 0.2008, 0.944, 0.5727], ["O", "2i", 0.3576, 0.3294, 0.5929], ["O", "2i", 0.4041, 0.525, 0.8496], ["O", "2i", 0.4528, 0.8902, 0.8708]], "relaxed_in": "r²SCAN+U (U = 1 eV on V)", "starting_structure": "a measured one from the Crystallography Open Database"}, "values": {"band_gap_by_B3LYP_in_eV": 1.75}, "notes_on_the_results": {"notes": ["Band gap (B3LYP): 1.75 eV, indirect, from the zone-boundary point k = (0, 0, 0.5) to the zone-boundary point k = (0.5, 0, 0). Both edges belong to the majority spin. The least direct gap within one spin is 1.84 eV, at the zone-boundary point k = (0, 0, 0.5). r²SCAN+U's own gap is 0.28 eV, and its least direct gap within one spin is 0.40 eV. Here k is in the reciprocal axes of the conventional cell.", "Moments in B3LYP: V1 1.45 (1.43 before), V2 0.83 (0.89 before), V3 1.45 (1.43 before), V4 0.89 (0.96 before) μB, with a net moment of 6.00 μB per formula unit."]}, "run_times": {"this_calculation": ["B3LYP single point (22 atoms, 36 k-points, spin-polarised): 6.4 min on 16 vCPUs (AMD EPYC).", "B3LYP single point with band energies, 2 runs (22 atoms, 36 k-points, bands at 7 k-points, spin-polarised): 6.9 to 24 min each on 16 vCPUs.", "Together these used 9.9 vCPU-hours."]}}